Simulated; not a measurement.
{"formula": "KZnMnCl5", "space_group": "C2/c", "property": "band gap", "method": {"name": "HSE06, without phonons or spin–orbit coupling", "program": "dft"}, "notes": ["Whether the gap is direct is judged in the zone of the magnetic cell, which is twice as large as the crystal's primitive cell and folds its bands.", "Excitations within a partly filled d shell can absorb light far below this gap.", "The remaining notes are on the crystal's structure and ground state.", "r²SCAN+U+rVV10 can choose the wrong magnetic order, or give one to a crystal that really has none."], "values": {"band_gap_eV": 5.05, "gap_type": "indirect", "least_direct_gap_eV": 5.21, "sizes_of_the_largest_moments_within_atomic_spheres_μB": {"Mn": 4.43}}, "structure": {"cell": {"a": 8.501, "b": 11.373, "c": 9.056, "beta": 112.07}, "sites": [["K", "4e", 0, 0.3467, 0.25], ["Zn", "4e", 0, 0.6856, 0.25], ["Mn", "4a", 0, 0, 0], ["Cl", "4e", 0, 0.0771, 0.25], ["Cl", "8f", 0.1182, 0.2043, 0.6118], ["Cl", "8f", 0.1871, 0.4296, 0.9428]], "relaxed_in": "r²SCAN+U+rVV10 (U = 1.7 eV on Mn)", "starting_structure": "a calculated one from the Alexandria database"}, "ground_state": {"method": "r²SCAN+U+rVV10", "program": "dft", "energy_above_hull_meV_per_atom": 9, "band_gap_eV": 4.23, "magnetic_order": "antiferromagnetic"}, "notes_on_the_results": {"on_the_method": {"known_error": "We have no test on such salts of divalent manganese, and in our tests on ten ionic halides without moments, to which it gave 4 to 6 eV, HSE06 was 1.1 to 2.6 eV narrower than the measured band gap."}}, "run_times": {"this_property": ["HSE06 single point with band energies (32 atoms, 8 k-points, bands at 4 k-points, spin-polarised): 33 s on 32 vCPUs (AMD EPYC)."]}}